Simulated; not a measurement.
{"formula": "AgBi2F11", "space_group": "Ibam", "property": "relaxed structure and formation energy", "method": {"name": "r²SCAN", "program": "dft", "known_error": "On oxides and halides in our tests, it missed measured formation enthalpies by 0.07 eV per atom and volumes by 1% on average. Its competing phases and elements may have used any of our builds. Put on one zero, their energies agreed within 0.13 meV per atom in nine of ten, but about one magnetic run in fifty ended in another state."}, "notes": ["The values with spin–orbit coupling rest on a further run, with no atom moved. All the others leave it out. In our tests on four compounds of Pb, formation energies lay 0.12 eV per atom below measured enthalpies on average without the coupling, and 0.03 below with it.", "The hull is built from a list of measured and predicted phases of these elements, in the same method. Most of those were relaxed by a learned potential and then loosely by DFT, which in a few left the potential's cell as it was.", "In our tests the cohesive energies of 22 transition metals missed by 0.4 eV per atom on average, and a compound carries its elements' errors in proportion.", "Without spin–orbit coupling, which lowers free atoms of Tl, Pb, Bi and Po, the cohesive energy is too high.", "A label such as F1 counts that element's sites, in the structure's order.", "The formation energy is relative to fcc Ag, rhombohedral Bi and F₂ molecules.", "Our list of phases has no other structure of this formula, so none was compared.", "r²SCAN puts Cu's and Ag's filled d levels too high, so such a compound's gap is typically 1 to 2 eV too narrow, and can close."], "structure": {"cell": {"a": 8.09, "b": 10.131, "c": 10.717}, "sites": [["Ag", "4a", 0, 0, 0.25], ["Bi", "8j", 0.1361, 0.315, 0], ["F", "4d", 0.5, 0, 0], ["F", "8j", 0.1335, 0.7106, 0], ["F", "16k", 0.0924, 0.1787, 0.1353], ["F", "16k", 0.2508, 0.4194, 0.1353]], "relaxed_in": "r²SCAN", "before_relaxation": {"source": "a calculated one from the Alexandria database", "space_group": "Ibam", "cell": {"a": 8.289, "b": 10.268, "c": 10.963}, "sites": [["Ag", "4a", 0, 0, 0.25], ["Bi", "8j", 0.1219, 0.3088, 0], ["F", "4d", 0.5, 0, 0], ["F", "8j", 0.1461, 0.7063, 0], ["F", "16k", 0.0748, 0.1608, 0.13], ["F", "16k", 0.2297, 0.4052, 0.1438]]}}, "values": {"formation_energy_eV_per_atom": -1.876, "energy_above_hull_meV_per_atom": 49, "cohesive_energy_eV_per_atom": 3.1, "band_gap_eV": 0.0, "states_at_fermi_level_per_eV_per_atom": null, "unenhanced_sommerfeld_coefficient_mJ_per_K2_per_mol_of_atoms": null, "density_g_per_cm3": 5.56, "volume_Å3_per_atom": 15.69, "magnetic_order": "none", "formation_energy_with_spin_orbit_eV_per_atom": -1.798, "band_gap_with_spin_orbit_eV": 0.0, "states_at_fermi_level_with_spin_orbit_per_eV_per_atom": null, "dimensions_of_bonding": 3, "is_polar": false, "nearest_neighbours_Å": {"Bi–F": 2.02, "Ag–F": 2.31}, "neighbours": {"Ag": "8 F (4 at 2.31 and 4 at 2.50 Å) [AgF₈ square antiprism]", "Bi": "7 F at 2.02 to 2.20 Å", "F1": "2 Bi at 2.17 Å (180° apart)", "F2": "2 Bi at 2.14 and 2.20 Å (157° apart)", "F3": "1 Bi at 2.03 Å and 1 Ag at 2.31 Å (Bi–F–Ag 165°)", "F4": "1 Bi at 2.02 Å and 1 Ag at 2.50 Å (Bi–F–Ag 153°)"}, "lowest_mixture_of_other_formulas": [{"formula": "AgBi2F12", "space_group": "P-1", "share_of_atoms": 0.765, "formation_energy_eV_per_atom": -1.842, "structure_is_from": "the Materials Project"}, {"formula": "BiF3", "space_group": "Pnma", "share_of_atoms": 0.163, "formation_energy_eV_per_atom": -2.612, "structure_is_from": "the Materials Project"}, {"formula": "Ag2F5", "space_group": "P-1", "share_of_atoms": 0.071, "formation_energy_eV_per_atom": -1.251, "structure_is_from": "the Materials Project"}], "energy_above_that_mixture_meV_per_atom": 49}, "notes_on_the_results": {"notes": ["DFT reaches this structure both by itself and after a learned potential has taken the relaxation's first steps. No distortion of lower symmetry was looked for, except any that an order of spins or orbitals brings, so the crystal may be unstable against one.", "Through its 8 F, Ag shares corners with 8 Bi. Through its 7 F, Bi shares corners with 4 Ag and 3 Bi.", "No lower state came from starting with parallel spins.", "It has no gap, as the valence and conduction bands overlap, by at least 0.03 eV.", "With spin–orbit coupling it has no gap, as the valence and conduction bands touch. Without it there is none, as they overlap by at least 0.03 eV.", "No value is given for the states at the Fermi level or the Sommerfeld coefficient, since the states vary too steeply with energy there for an average to describe them."]}, "run_times": {"relaxation_and_ground_state": ["The learned potential PET-MAD, first guess at the structure, which DFT may not use (28 atoms): 17 s on 4 vCPUs (AMD EPYC).", "r²SCAN single point, 3 runs (28 atoms): from 14 s (4×4×4 k-mesh, light settings) to 25 s (3×3×3 k-mesh, spin-polarised) on 4 vCPUs (AMD EPYC), summing to 61 s.", "r²SCAN single point, 3 runs (28 atoms): from 8 s (4×4×4 k-mesh, spin-polarised, light settings) to 18 s (6×6×6 k-mesh) on 16 vCPUs (AMD EPYC), summing to 36 s.", "r²SCAN relaxation, 3 runs (28 atoms): from 23 s (96 k-points, 7 steps) to 27 s (32 k-points, spin-polarised, 8 steps) on 16 vCPUs (AMD EPYC), summing to 76 s.", "r²SCAN single point with band energies, 3 runs (28 atoms, 96 k-points): from 15 s (bands at 10 k-points) to 25 s (bands at 107 k-points) on 16 vCPUs (AMD EPYC), summing to 56 s.", "r²SCAN single point with density of states (28 atoms, 45 k-points, 360-point k-mesh for the density of states): 20 s on 16 vCPUs (AMD EPYC).", "r²SCAN+SOC single point with density of states (28 atoms, 45 k-points, 360-point k-mesh for the density of states): 6.0 min on 16 vCPUs (AMD EPYC).", "r²SCAN+SOC single point with band energies (28 atoms, 45 k-points, bands at 12 k-points): 27 s on 16 vCPUs (AMD EPYC).", "Together these used 2.6 vCPU-hours."]}}